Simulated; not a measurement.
{"formula": "CaAcMo2O8", "space_group": "I-4", "property": "relaxed structure and formation energy", "method": {"name": "r²SCAN+U (U = 2.7 eV on Mo)", "program": "dft", "known_error": "On oxides and halides with a U in our tests, it missed measured formation enthalpies by 0.03 eV per atom and volumes by 1% on average."}, "notes": ["A learned potential took the relaxation's first steps, and DFT finished it. No distortion of lower symmetry was looked for, except any that an order of spins or orbitals brings, so the crystal may be unstable against one.", "The values with spin–orbit coupling rest on a further run, with no atom moved and the spins started along c. All the others leave it out.", "The hull is built from a list of measured and predicted phases of these elements, in the same method. Most of those were relaxed by a learned potential and then loosely by DFT, which in a few left the potential's cell as it was.", "The energies of the metals with a U, and of O₂, F₂ and Cl₂, each have a shift that is fitted to measured formation enthalpies.", "A label such as Mo1 counts that element's sites, in the structure's order.", "The formation energy is relative to fcc Ca, fcc Ac, Mo's fitted energy and O₂'s fitted energy.", "Our list of phases has no other structure of this formula, so none was compared.", "Actinium has no stable isotope, so this crystal is radioactive.", "The gap in r²SCAN+U may be too narrow, but a U on Mo or W can also open a gap in a crystal that is really a metal.", "r²SCAN+U can choose the wrong magnetic order, or give one to a crystal that really has none.", "A U can give moments to a compound with one d electron that really has none, as it does the metal SrVO₃, and VO₂, whose ions really pair."], "caution": "Some of these results are doubtful; see the notes after them.", "structure": {"cell": {"a": 5.406, "c": 11.615}, "sites": [["Ca", "2a", 0, 0, 0], ["Ac", "2c", 0, 0.5, 0.25], ["Mo", "2b", 0, 0, 0.5], ["Mo", "2d", 0, 0.5, 0.75], ["O", "8g", 0.1387, 0.2614, 0.8331], ["O", "8g", 0.1614, 0.7522, 0.4205]], "relaxed_in": "r²SCAN+U (U = 2.7 eV on Mo)", "before_relaxation": {"source": "a calculated one from the Alexandria database", "space_group": "I-4", "cell": {"a": 5.462, "c": 11.777}, "sites": [["Ca", "2a", 0, 0, 0], ["Ac", "2c", 0, 0.5, 0.25], ["Mo", "2b", 0, 0, 0.5], ["Mo", "2d", 0, 0.5, 0.75], ["O", "8g", 0.1407, 0.2599, 0.8331], ["O", "8g", 0.1602, 0.7497, 0.4192]]}}, "values": {"formation_energy_eV_per_atom": -2.735, "energy_above_hull_meV_per_atom": 29, "band_gap_eV": 0.89, "gap_is_direct": false, "least_direct_gap_eV": 1.12, "density_g_per_cm3": 5.74, "volume_Å3_per_atom": 14.14, "magnetic_order": "ferromagnetic", "kind_of_order_is_decided_in_this_method": false, "net_moment_μB_per_formula_unit": 1.0, "formation_energy_with_spin_orbit_eV_per_atom": -2.734, "band_gap_with_spin_orbit_eV": 0.89, "dimensions_of_bonding": 3, "is_polar": false, "nearest_neighbours_Å": {"Mo–O": 1.78, "Ca–O": 2.46, "Ac–O": 2.56}, "neighbours": {"Ca": "8 O (4 at 2.46 and 4 at 2.51 Å) [CaO₈ triangular dodecahedron]", "Ac": "8 O (4 at 2.56 and 4 at 2.60 Å) [AcO₈ triangular dodecahedron]", "Mo1": "4 O at 1.85 Å [MoO₄ tetrahedron, angles 104 to 120°]", "Mo2": "4 O at 1.78 Å [MoO₄ tetrahedron, angles 107 to 114°]", "O1": "1 Mo at 1.78 Å, 1 Ca at 2.51 Å and 1 Ac at 2.60 Å", "O2": "1 Mo at 1.85 Å, 1 Ca at 2.46 Å and 1 Ac at 2.56 Å"}, "shortest_distances_of_other_pairs_Å": {"Ca–Mo": 3.82, "Ac–Mo": 3.82, "Ca–Ac": 3.97, "Mo–Mo": 3.97}, "lowest_mixture_of_other_formulas": [{"formula": "CaMoO4", "space_group": "I4_1/a", "share_of_atoms": 0.5, "formation_energy_eV_per_atom": -2.662, "structure_is_from": "the Materials Project"}, {"formula": "Ac2MoO6", "space_group": "I4_1/acd", "share_of_atoms": 0.375, "formation_energy_eV_per_atom": -3.137, "structure_is_by_analogy": true}, {"formula": "MoO2", "space_group": "P4_2/mnm", "share_of_atoms": 0.125, "formation_energy_eV_per_atom": -2.052, "structure_is_from": "the Materials Project"}], "energy_above_that_mixture_meV_per_atom": 29}, "notes_on_the_results": {"notes": ["Another state ties with parallel spins, which are shown by convention.", "Through its 8 O, Ca shares edges with 4 Ac, and corners with 8 Mo. Through its 8 O, Ac shares edges with 4 Ca, and corners with 8 Mo. Through its 4 O, each Mo shares corners with 4 Ca and 4 Ac.", "The magnetic order is undecided, since the lowest states are too close to rank with confidence.", "The gap depends on the order: in r²SCAN+U and on the same k-points, another state, with opposed spins and no net moment, has a gap that is 0.10 eV wider.", "Occupations of the d shells' natural orbitals, out of 1 for each spin, with U = 2.7 eV on Mo: Mo1, majority 0.96, 0.39, 0.37, 0.35 × 2 and minority 0.37, 0.34 × 2, 0.33, 0.25; Mo2, majority 0.41, 0.40 × 2, 0.39 × 2 and minority 0.40, 0.39 × 3, 0.37.", "The electrons with a U may settle in several states, and this is the lowest that a search found in this cell.", "The band gap is indirect, from a point near k = (0.49, 0.07, 0) to the zone-boundary point k = (0, 0, 1). Both edges of the gap belong to the majority spin. The least direct gap within one spin lies at the zone-boundary point k = (0.5, 0.5, 0.5). Here k is in the reciprocal axes of the conventional cell."]}, "run_times": {"relaxation_and_ground_state": ["The learned potential PET-MAD, first guess at the structure, which DFT may not use (12 atoms): 14 s on 4 vCPUs (AMD EPYC).", "r²SCAN+U single point, 7 runs (12 atoms): from 13 s (32 k-points, spin-polarised, light settings) to 2.2 min (245 k-points, spin-polarised) on 4 vCPUs (Intel Xeon), summing to 6.7 min.", "r²SCAN+U single point, 5 runs (spin-polarised): from 20 s (24 atoms, 64 k-points, light settings) to 4.8 min (24 atoms, 128 k-points) on 16 vCPUs, summing to 8.7 min.", "r²SCAN+U search for the lowest filling of the orbitals, 2 runs (12 atoms, 16 k-points, spin-polarised, light settings): 18 s to 4.1 min each on 4 vCPUs (Intel Xeon).", "r²SCAN+U relaxation (12 atoms, 245 k-points, spin-polarised, 8 steps): 3.5 min on 16 vCPUs (Intel Xeon).", "r²SCAN+U single point with band energies, 2 runs (12 atoms, 256 k-points, spin-polarised): 49 s (bands at 17 k-points) and 75 s (bands at 128 k-points) on 16 vCPUs (Intel Xeon).", "r²SCAN+U single point with band energies (12 atoms, 75 k-points, bands at 15 k-points, spin-polarised): 61 s on 4 vCPUs (Intel Xeon).", "r²SCAN+U+SOC single point with band energies (12 atoms, 75 k-points, bands at 15 k-points): 94 s on 16 vCPUs (Intel Xeon).", "Together these used 5.1 vCPU-hours."]}}